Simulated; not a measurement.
{"formula": "CaAg2P4O12", "space_group": "P4/nbm", "property": "spin–orbit splittings at the band edges", "method": {"name": "r²SCAN with spin–orbit coupling", "program": "dft", "known_error": "In our tests on 11 semiconductors with no atom heavier than tellurium, r²SCAN's split-off energies were typically 5% under the measured ones (in Carrier and Wei, arXiv:cond-mat/0403409), while its gaps are usually too narrow, and its spin splittings have had only one test against measurement (Sakano et al., arXiv:1205.3005)."}, "notes": ["The bands, and so the gap, were made self-consistent with spin–orbit coupling, with no atom moved.", "The crystal has an inversion, which with time reversal keeps every level twofold, so no band's spins are split.", "The remaining notes are on the crystal's structure and ground state.", "r²SCAN puts Cu's and Ag's filled d levels too high, so such a compound's gap is typically 0.8 to 1.5 eV too narrow, and can close."], "structure": {"origin_choice": 2, "cell": {"a": 9.749, "c": 5.082}, "sites": [["Ag", "4e", 0, 0, 0], ["Ca", "2a", 0.25, 0.25, 0], ["P", "8l", 0.532, 0.25, 0.5], ["O", "8m", 0.1362, 0.8638, 0.3855], ["O", "16n", 0.0443, 0.1956, 0.2691]], "relaxed_in": "r²SCAN", "starting_structure": "a guess, made by putting other elements into another crystal's structure, and relaxing or resizing it with learned potentials"}, "values": {"r²SCAN_gap_without_the_coupling_eV": 3.2, "r²SCAN_gap_with_the_coupling_eV": 3.16, "valence_top_at": "Z", "conduction_bottom_at": "Γ", "valence_spin_splitting_meV": 0, "valence_spin_splitting_coefficient_α_eV_Å": 0, "conduction_spin_splitting_meV": 0, "conduction_spin_splitting_coefficient_α_eV_Å": 0}, "ground_state": {"method": "r²SCAN", "program": "dft", "energy_above_hull_meV_per_atom": 7, "magnetic_order": "none"}, "notes_on_the_results": {"notes": ["Without the coupling, neither edge is a threefold level that lies clear of the other bands, so no split-off energy is given."]}, "run_times": {"this_property": ["r²SCAN+SOC single point with band energies (38 atoms, 24 k-points, with a search for the band edges over many further k-points): 31 s on 16 vCPUs (AMD EPYC)."]}}